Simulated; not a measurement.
{"formula": "Co2P2O7", "space_group": "C2/c", "property": "magnetic ordering temperature, exchange couplings and magnons", "method": {"name": "r²SCAN+U (U = 2.3 eV on Co) fit to collinear orders' energies, with a classical Monte Carlo", "program": "The DFT code and UppASD 6.0.2", "known_error": "On oxides and fluorides with a U it was mostly too low, and came within a quarter of the measured ordering temperature for 7 of 9 in our first test but only 1 of 11 in a second, where it gave 0.1 to 2 times the measured one, and it was far too high for a ferromagnetic iodide."}, "notes": ["The couplings are from the energies of collinear orders, with the relaxed crystal held. 25 runs were made, in cells of up to 44 atoms. The k-meshes have 24 to 45 points.", "The Curie–Weiss temperature is much rougher than an ordering temperature, and can have the wrong sign where couplings compete.", "A coupling's neighbours are the number of such pairs that an atom of its first site has, on average.", "With the same couplings, quantum spins S would have mean-field and Curie–Weiss temperatures (S + 1)/S times as large as these classical ones.", "With a U the couplings and magnons may still be too strong. Classical spins order too low, which can hide that in the temperature.", "The remaining notes are on the crystal's structure and ground state.", "In our tests on oxides, the gap in r²SCAN with a U missed measured ones by 0.5 eV on average, and was about as often too wide as too narrow.", "r²SCAN+U can choose the wrong magnetic order, or give one to a crystal that really has none."], "structure": {"cell": {"a": 6.839, "b": 8.352, "c": 9.095, "beta": 106.94}, "sites": [["Co", "8f", 0.0266, 0.1826, 0.481], ["P", "8f", 0.1986, 0.4903, 0.7042], ["O", "4e", 0, 0.5618, 0.25], ["O", "8f", 0.1315, 0.0075, 0.6435], ["O", "8f", 0.1642, 0.3585, 0.1108], ["O", "8f", 0.239, 0.3445, 0.6157]], "relaxed_in": "r²SCAN+U (U = 2.3 eV on Co)", "starting_structure": "a calculated one from the Alexandria database"}, "values": {"neel_temperature_K": 9.6, "mean_field_temperature_K": 19, "curie_weiss_temperature_K": -3.4, "model_keeps_the_order": true, "magnon_bandwidth_meV": null, "mean_spins_with_what_they_induce_μB": {"Co": 3.0}, "chief_couplings": [{"pair": "Co–Co", "distance_Å": 3.1, "neighbours": 1, "spins": "parallel", "J_meV": 2.15}, {"pair": "Co–Co", "distance_Å": 3.18, "neighbours": 1, "spins": "parallel", "J_meV": 0.85}, {"pair": "Co–Co", "distance_Å": 4.06, "neighbours": 1, "spins": "parallel", "J_meV": -0.21}, {"pair": "Co–Co", "distance_Å": 4.96, "neighbours": 2, "spins": "opposed", "J_meV": -0.07}, {"pair": "Co–Co", "distance_Å": 5.01, "neighbours": 1, "spins": "opposed", "J_meV": -0.03}, {"pair": "Co–Co", "distance_Å": 5.33, "neighbours": 1, "spins": "parallel", "J_meV": -0.93}, {"pair": "Co–Co", "distance_Å": 5.4, "neighbours": 2, "spins": "parallel", "J_meV": 0.1}, {"pair": "Co–Co", "distance_Å": 6.34, "neighbours": 2, "spins": "opposed", "J_meV": -0.66}, {"pair": "Co–Co", "distance_Å": 6.48, "neighbours": 2, "spins": "opposed", "J_meV": -0.72}]}, "ground_state": {"method": "r²SCAN+U", "program": "dft", "energy_above_hull_meV_per_atom": 9, "magnetic_order": "antiferromagnetic"}, "notes_on_the_results": {"notes": ["They are fitted to E = −Σ J e·e over pairs of unit vectors, so a positive J favours parallel spins. There are 16 couplings, out to 7.0 Å, which take in those of longer bonds. Of the couplings, 7 are too small to tell from none, and taken as none. The fit misses the energies by 0.03 meV per spin, where those energies span 4.7 meV per spin.", "All of one atom's couplings add up to: Co +5.01 meV. In such a sum each counts as positive where it favours this order. In the model, parallel spins lie 2.9 meV per spin above this order, with the structure held.", "Cooled in UppASD, the model ends in a spiral or canted state, 0.01 meV per spin below this order. That gain is only 0.3% of the cooled state's energy. In that state the Co–Co pairs at 3.18 Å that are parallel in this order have a mean cosine of +0.88, and the Co–Co pairs at 5.33 Å that are parallel in this order have a mean cosine of +0.66. That is so near to this order that it counts as the same.", "Since this order isn't stable in the model, it has no magnons.", "The remaining notes are on the crystal's structure and ground state.", "The crystal lies 9 meV per atom above another structure of this formula, a measured one (COD 2006658) in space group P2_1/c."]}, "run_times": {"this_property": ["r²SCAN+U single point, 22 runs (spin-polarised): from 10 s (22 atoms, 45 k-points) to 59 s (44 atoms, 24 k-points) on 16 vCPUs (AMD EPYC), summing to 8.3 min.", "r²SCAN+U single point, 3 runs (22 atoms, 45 k-points, spin-polarised): 22 to 60 s each on 4 vCPUs (AMD EPYC), summing to 2.2 min.", "UppASD, classical Heisenberg Monte Carlo temperature scan with the model's ground state (4 spins and 26 couplings per cell, supercells of some thousands of spins): 1.8 min on 16 vCPUs (AMD EPYC).", "Together these used 2.8 vCPU-hours."]}}